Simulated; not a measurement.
{"material": "amorphous SiO₂/largely crystalline HfO₂ with an oxide layer of 50% Ca and 50% V", "family": "dipole layers between amorphous silica and largely crystalline hafnia", "design": {"dopant": "V", "codopant": "Ca", "share": 50}, "added_cations_1e14_per_cm2": {"Ca": 3.63, "V": 3.63}, "method": "Learned potentials made this structure. NEP89 quenched the two films, and PET-MAD relaxed them, and then, with every mass set to 25 u, melted the middle of the stack at 5000 K, held it at 3200 K for 4.5 ps, cooled it to 1400 K in 9 ps and then to 100 K, and relaxed it. r²SCAN at 500 eV (PAW, Γ point, dipole correction) then relaxed it for up to 12 steps, towards 0.12 eV/Å. Atoms tagged 0 stayed where the potentials put them, and those tagged 2 moved as one body. The undoped stacks' and crystalline oxides' values were calculated beforehand in the DFT code, with the same PAW files. A threshold shift is the vacuum step of a blank, which is the same stack with a layer of HfO₂, less this stack's.", "check_against_measurements": "This method missed its check: for six elements, differences between mean shifts were 0.32 V off, where 0.25 was allowed and predicting no change gives 0.44. That supports a large change's direction, and not its size. The other quantities are unchecked. No measured shift was compared for Ca. No measured shift was compared for V.", "limits": "There is no silicon channel, gate metal or fixed charge, and the layer was put at the interface by hand. The potentials have no explicit long-range electrostatics. PET-MAD's energies favour large dipoles more than r²SCAN's do, so it probably exaggerates differences between layers. The slab's free faces can set its gap. The melt's height is fixed by an assumed volume for each oxide, which the added thickness mostly repeats.", "note": "This is one small glass. Its step scatters from glass to glass by 0.6 to 1.2 V, depending on the layer, so only the mean of many is a prediction. A state's shares are as the DFT code divides it among the atoms, and another division would give other shares.", "zero_of_the_shifts": "The blank only adds HfO₂ to HfO₂, which should shift nothing, yet its vacuum step lies 0.26 ± 0.05 V from that of the stack with no layer, for an unknown cause. So the zero of these shifts is unsure by about that much, and those from the blank were mostly more negative than the measured ones.", "threshold_shift_of_all_cells_V": {"mean": -0.454, "standard_error": 0.074, "cells": 126, "mean_from_the_stack_with_no_layer": -0.197}, "r2SCAN": {"vacuum_step_hafnia_less_silica_eV": -0.389, "slab_gap_eV": 1.593, "highest_filled_state_shares": {"O": 0.95, "Si": 0.0, "Hf": 0.05, "V": 0.0, "Ca": 0.0}, "lowest_empty_state_shares": {"O": 0.27, "Si": 0.01, "Hf": 0.01, "V": 0.7, "Ca": 0.01}, "threshold_shift_V": -0.901, "largest_force_left_eV_per_angstrom": 0.102, "dopants": {"Ca": {"effective_coordination_number": 5.05, "oxygen_bond_angstrom": 2.37, "share_of_its_oxygens_on_Si": 0.3, "share_of_its_oxygens_on_Hf": 0.75}, "V": {"effective_coordination_number": 3.89, "oxygen_bond_angstrom": 1.709, "share_of_its_oxygens_on_Si": 0.25, "share_of_its_oxygens_on_Hf": 0.62}}, "Si_O_Si_bridges": 41, "oxygens_on_one_Si": 14, "O_O_bonds": 0}, "structure_from_the_learned_potentials": {"cell_angstrom": [10.5, 10.5, 29.0], "elements": "O Si O Si O O O Si Si Si Si O O O O O O O Si O O O O O O O O Si Si O O O Si Si Si Si O O O O O Si O Si Si O O Si O O O Si Si Si O O Si O O O O O O O O O O Si Si O O Si O O O Hf Hf O O O O Hf Hf O O Hf O O O Hf Hf O Hf O O O O O O Hf Hf Hf O Hf Hf O O O O O O O O O Hf Hf Hf O O O O Hf Hf O O O Hf O O Hf O Hf Hf O Hf O O O O Hf O O O O O V O O O O O V Ca Ca O O O O O O O V Ca V Ca O", "tags": "0001110010001000011100110010001011000011000011100001111111001111101111101221112211222212211111211122221112111111111222212222221111212121221222221111111111111111111111", "positions_angstrom": [[5.39, 8.342, 5.664], [2.246, 3.444, 5.748], [2.34, 6.485, 7.732], [2.947, 9.567, 10.548], [8.936, 5.18, 10.434], [10.443, 0.311, 14.506], [1.194, 2.421, 5.03], [0.856, 8.887, 6.246], [7.855, 4.145, 9.834], [4.861, 2.137, 6.362], [2.404, 6.354, 6.103], [0.125, 1.775, 7.356], [9.815, 9.194, 10.042], [1.341, 10.381, 5.809], [5.27, 7.155, 7.98], [6.27, 3.005, 6.374], [5.158, 4.375, 8.223], [4.052, 5.3, 10.872], [3.56, 1.735, 9.282], [7.41, 7.486, 14.208], [3.773, 2.955, 5.456], [7.704, 4.504, 8.258], [7.367, 1.459, 12.474], [8.249, 9.936, 13.788], [3.962, 6.274, 5.734], [1.108, 8.76, 7.844], [2.586, 8.174, 9.819], [6.443, 4.4, 7.227], [5.823, 9.786, 6.278], [7.312, 9.922, 5.689], [7.634, 0.03, 10.287], [1.628, 7.661, 5.508], [9.457, 7.836, 16.784], [3.596, 3.294, 14.616], [0.986, 2.712, 8.336], [5.941, 8.342, 8.835], [6.418, 5.698, 6.235], [5.719, 9.681, 7.906], [3.754, 0.201, 9.744], [1.541, 10.19, 11.071], [4.353, 1.982, 7.914], [0.433, 1.247, 5.852], [5.031, 0.62, 5.804], [8.786, 10.09, 6.242], [10.498, 9.901, 11.334], [5.466, 8.478, 10.329], [3.807, 9.452, 11.949], [1.553, 7.498, 8.746], [9.752, 8.802, 5.979], [9.444, 0.815, 5.39], [1.853, 4.984, 5.413], [4.111, 5.596, 12.492], [0.021, 5.096, 10.108], [9.741, 9.359, 14.068], [1.121, 2.431, 13.37], [2.27, 3.119, 15.705], [8.221, 1.344, 11.121], [4.244, 2.844, 10.243], [0.121, 3.906, 8.983], [8.699, 10.322, 7.857], [7.604, 8.202, 8.909], [6.418, 4.355, 10.522], [3.483, 4.414, 13.451], [0.519, 6.537, 9.548], [1.932, 1.922, 9.372], [2.088, 3.343, 7.347], [0.759, 4.645, 11.486], [8.449, 9.53, 9.227], [4.929, 4.281, 9.893], [8.299, 2.597, 10.116], [7.379, 4.797, 15.158], [5.295, 6.881, 6.378], [5.424, 9.518, 17.588], [7.749, 0.53, 23.966], [7.421, 9.28, 22.152], [6.142, 4.688, 16.854], [6.589, 2.281, 19.515], [0.92, 7.623, 20.048], [10.19, 0.535, 23.915], [4.892, 9.286, 21.956], [3.095, 8.302, 16.704], [5.269, 5.788, 19.711], [1.059, 4.03, 22.441], [2.498, 4.028, 23.967], [4.939, 7.534, 23.914], [8.895, 5.78, 23.541], [0.206, 8.354, 17.729], [7.749, 4.03, 23.97], [2.172, 2.28, 22.153], [1.929, 1.084, 14.787], [8.868, 1.978, 17.291], [5.666, 5.765, 12.892], [6.858, 9.029, 19.161], [6.184, 7.577, 20.279], [2.499, 0.529, 23.967], [3.074, 0.668, 16.545], [8.039, 8.499, 17.253], [0.994, 0.546, 20.383], [7.421, 2.281, 22.154], [3.644, 5.779, 23.542], [3.644, 9.278, 23.541], [6.309, 4.031, 22.442], [10.09, 0.615, 18.16], [2.11, 7.299, 18.334], [10.48, 9.464, 19.522], [2.171, 9.28, 22.153], [4.762, 1.744, 18.652], [6.659, 5.935, 18.28], [9.481, 6.199, 16.837], [8.585, 2.152, 19.494], [7.779, 1.049, 15.803], [6.185, 4.026, 20.361], [9.733, 0.834, 11.585], [4.5, 4.459, 18.173], [3.498, 2.822, 17.579], [1.058, 0.53, 22.442], [8.895, 2.28, 23.543], [10.19, 4.035, 23.911], [10.144, 2.287, 21.957], [8.688, 8.876, 19.75], [7.75, 7.53, 23.966], [1.059, 7.53, 22.439], [8.894, 9.28, 23.542], [2.499, 7.528, 23.965], [10.143, 9.289, 21.955], [10.142, 5.789, 21.956], [0.176, 2.351, 19.699], [3.306, 6.968, 12.982], [2.094, 2.376, 18.815], [8.732, 1.543, 14.146], [2.171, 5.778, 22.152], [0.181, 4.649, 16.379], [6.308, 7.53, 22.441], [5.014, 8.974, 14.137], [6.308, 0.529, 22.44], [10.088, 3.574, 17.991], [7.422, 5.779, 22.155], [10.19, 7.535, 23.912], [0.718, 4.093, 20.394], [3.644, 2.279, 23.543], [4.894, 2.286, 21.958], [4.939, 4.034, 23.914], [4.94, 0.531, 23.913], [4.892, 5.788, 21.957], [6.442, 0.3, 20.134], [3.537, 8.665, 13.476], [2.882, 9.583, 18.872], [10.37, 8.919, 12.633], [1.541, 5.609, 17.491], [0.46, 4.93, 14.349], [4.74, 3.481, 15.743], [6.536, 6.106, 14.413], [3.385, 0.956, 20.247], [6.272, 9.546, 12.061], [3.617, 6.758, 19.351], [5.438, 6.342, 15.677], [9.181, 3.335, 13.02], [7.053, 3.0, 17.641], [3.597, 1.795, 13.984], [9.861, 8.298, 15.256], [2.344, 9.625, 14.226], [3.684, 9.708, 17.398], [9.921, 5.713, 19.691], [0.272, 3.857, 13.037], [6.811, 9.337, 15.588], [9.752, 2.748, 15.62]]}, "structure_after_r2SCAN": {"cell_angstrom": [10.5, 10.5, 29.0], "elements": "O Si O Si O O O Si Si Si Si O O O O O O O Si O O O O O O O O Si Si O O O Si Si Si Si O O O O O Si O Si Si O O Si O O O Si Si Si O O Si O O O O O O O O O O Si Si O O Si O O O Hf Hf O O O O Hf Hf O O Hf O O O Hf Hf O Hf O O O O O O Hf Hf Hf O Hf Hf O O O O O O O O O Hf Hf Hf O O O O Hf Hf O O O Hf O O Hf O Hf Hf O Hf O O O O Hf O O O O O V O O O O O V Ca Ca O O O O O O O V Ca V Ca O", "tags": "0001110010001000011100110010001011000011000011100001111111001111101111101221112211222212211111211122221112111111111222212222221111212121221222221111111111111111111111", "positions_angstrom": [[5.39, 8.342, 5.664], [2.246, 3.444, 5.748], [2.34, 6.485, 7.732], [2.941, 9.561, 10.524], [8.93, 5.162, 10.434], [10.427, 0.229, 14.352], [1.194, 2.421, 5.03], [0.856, 8.887, 6.246], [7.854, 4.127, 9.826], [4.861, 2.137, 6.362], [2.404, 6.354, 6.103], [0.125, 1.775, 7.356], [9.824, 9.174, 9.964], [1.341, 10.381, 5.809], [5.27, 7.155, 7.98], [6.27, 3.005, 6.374], [5.158, 4.375, 8.223], [4.027, 5.29, 10.784], [3.561, 1.724, 9.28], [7.398, 7.438, 14.122], [3.773, 2.955, 5.456], [7.704, 4.504, 8.258], [7.322, 1.451, 12.371], [8.232, 9.872, 13.606], [3.962, 6.274, 5.734], [1.108, 8.76, 7.844], [2.585, 8.156, 9.819], [6.443, 4.4, 7.227], [5.823, 9.786, 6.278], [7.312, 9.922, 5.689], [7.613, -0.005, 10.232], [1.628, 7.661, 5.508], [9.452, 7.745, 16.612], [3.625, 3.161, 14.437], [0.986, 2.712, 8.336], [5.941, 8.342, 8.835], [6.418, 5.698, 6.235], [5.719, 9.681, 7.906], [3.761, 0.184, 9.722], [1.535, 10.209, 11.008], [4.353, 1.982, 7.914], [0.433, 1.247, 5.852], [5.031, 0.62, 5.804], [8.786, 10.09, 6.242], [10.496, 9.88, 11.252], [5.466, 8.479, 10.322], [3.776, 9.41, 11.927], [1.553, 7.498, 8.746], [9.752, 8.802, 5.979], [9.444, 0.815, 5.39], [1.853, 4.984, 5.413], [4.093, 5.551, 12.404], [0.01, 5.109, 10.081], [9.715, 9.286, 13.916], [1.123, 2.366, 13.202], [2.3, 3.003, 15.526], [8.2, 1.319, 11.038], [4.266, 2.812, 10.244], [0.121, 3.906, 8.983], [8.699, 10.322, 7.857], [7.598, 8.171, 8.874], [6.417, 4.312, 10.517], [3.506, 4.321, 13.314], [0.483, 6.552, 9.511], [1.937, 1.92, 9.363], [2.088, 3.343, 7.347], [0.805, 4.668, 11.422], [8.44, 9.497, 9.196], [4.934, 4.254, 9.876], [8.3, 2.569, 10.038], [7.408, 4.7, 14.983], [5.295, 6.881, 6.378], [5.409, 9.401, 17.404], [7.755, 0.392, 23.746], [7.427, 9.142, 21.932], [6.16, 4.544, 16.672], [6.598, 2.143, 19.334], [0.923, 7.485, 19.832], [10.196, 0.396, 23.695], [4.898, 9.148, 21.736], [3.089, 8.178, 16.481], [5.286, 5.658, 19.508], [1.064, 3.891, 22.221], [2.504, 3.89, 23.748], [4.945, 7.396, 23.694], [8.901, 5.642, 23.321], [0.216, 8.258, 17.527], [7.755, 3.891, 23.75], [2.178, 2.141, 21.934], [1.897, 1.023, 14.641], [8.892, 1.869, 17.125], [5.65, 5.752, 12.764], [6.871, 8.905, 18.966], [6.21, 7.438, 20.058], [2.505, 0.39, 23.747], [3.063, 0.552, 16.36], [8.033, 8.4, 17.078], [1.014, 0.417, 20.166], [7.427, 2.143, 21.934], [3.649, 5.641, 23.322], [3.65, 9.14, 23.321], [6.314, 3.893, 22.223], [10.118, 0.498, 17.942], [2.12, 7.186, 18.133], [10.494, 9.335, 19.332], [2.177, 9.142, 21.933], [4.772, 1.615, 18.456], [6.699, 5.773, 18.09], [9.473, 6.112, 16.671], [8.594, 1.987, 19.291], [7.787, 0.973, 15.628], [6.208, 3.896, 20.146], [9.704, 0.801, 11.519], [4.508, 4.335, 17.972], [3.515, 2.698, 17.399], [1.064, 0.392, 22.222], [8.901, 2.142, 23.323], [10.196, 3.897, 23.692], [10.15, 2.149, 21.737], [8.696, 8.776, 19.544], [7.756, 7.391, 23.747], [1.065, 7.392, 22.219], [8.9, 9.141, 23.322], [2.505, 7.39, 23.746], [10.149, 9.151, 21.736], [10.148, 5.65, 21.736], [0.187, 2.222, 19.511], [3.262, 6.9, 12.896], [2.102, 2.256, 18.614], [8.742, 1.501, 13.994], [2.177, 5.64, 21.933], [0.169, 4.568, 16.23], [6.314, 7.392, 22.222], [4.974, 8.927, 14.098], [6.314, 0.391, 22.221], [10.059, 3.486, 17.821], [7.427, 5.641, 21.935], [10.196, 7.397, 23.692], [0.729, 3.965, 20.175], [3.65, 2.141, 23.323], [4.9, 2.147, 21.739], [4.945, 3.896, 23.694], [4.946, 0.393, 23.694], [4.898, 5.65, 21.738], [6.446, 0.163, 19.926], [3.505, 8.582, 13.432], [2.856, 9.449, 18.651], [10.373, 8.847, 12.501], [1.563, 5.496, 17.282], [0.496, 4.878, 14.224], [4.786, 3.301, 15.546], [6.556, 6.031, 14.274], [3.398, 0.808, 20.05], [6.228, 9.601, 12.034], [3.655, 6.652, 19.094], [5.426, 6.202, 15.514], [9.197, 3.302, 12.863], [7.065, 2.864, 17.46], [3.571, 1.668, 13.785], [9.837, 8.213, 15.085], [2.286, 9.522, 14.129], [3.673, 9.584, 17.186], [9.887, 5.575, 19.507], [0.294, 3.815, 12.916], [6.824, 9.303, 15.457], [9.803, 2.637, 15.443]]}, "run_times": ["melt and quench of 2 cells with the learned potential PET-MAD, 64 runs (166 atoms): 2,355 to 5,177 s each on 4 vCPUs (AMD EPYC, Intel Xeon).", "r²SCAN relaxation, 128 runs (166 atoms): 123 to 894 s each on 16 vCPUs (AMD EPYC, Intel Xeon).", "HSE06 single point, 4 runs (166 atoms): 862 to 1,132 s each on 16 vCPUs (Intel Xeon)."]}